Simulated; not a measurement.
{"formula": "Zr4Co3Ge", "space_group": "Pm", "property": "electric field gradients and quadrupole couplings", "method": {"name": "r²SCAN", "program": "dft", "known_error": "In our tests on 74 crystals, none a known magnet or with a U, 83 quadrupole couplings lay typically 10% from the measured ones, but small ones can be far off, and in four salts with nearly degenerate d orbitals Fe's Mössbauer splittings were mostly 1.6 to 3 times too large."}, "notes": ["The gradients are for atoms at rest. Vzz is the tensor's principal value of largest size. A coupling is the size of eQVzz/h, for the isotope's tabulated quadrupole moment Q (Stone, IAEA, INDC(NDS)-0833, 2021). A site's number counts its element's sites in the structure's order.", "The gradients are those of the magnetic state, whose order, uneven filling of the orbitals or slight distortion can give a site a gradient or an asymmetry that the structure's symmetry forbids. Where it makes a site's atoms differ, the largest is given. An NQR line leaves out the hyperfine field of that order, which would split it.", "The remaining notes are on the crystal's structure and ground state.", "r²SCAN puts the magnetic metals Cr, Fe and Co too low in energy beside many of their compounds, so one that has been made can seem unstable, most of all where that element is among its competing phases.", "r²SCAN can give a metal moments that are too large, or that the real one lacks, and can choose the wrong order."], "caution": "Some of these results are doubtful; see the notes after them.", "values": {"sites": {"Zr1": {"Vzz_1e21_V_per_m2": -5.18, "asymmetry": 0.19, "isotope": "91Zr", "quadrupole_coupling_size_MHz": 22.0, "highest_NQR_line_MHz": 6.56}, "Zr2": {"Vzz_1e21_V_per_m2": -4.16, "asymmetry": 0.71, "isotope": "91Zr", "quadrupole_coupling_size_MHz": 17.7, "highest_NQR_line_MHz": 4.91}, "Zr3": {"Vzz_1e21_V_per_m2": -3.39, "asymmetry": 0.89, "isotope": "91Zr", "quadrupole_coupling_size_MHz": 14.4, "highest_NQR_line_MHz": 3.89}, "Zr4": {"Vzz_1e21_V_per_m2": -2.77, "asymmetry": 0.38, "isotope": "91Zr", "quadrupole_coupling_size_MHz": 11.8, "highest_NQR_line_MHz": 3.45}, "Co1": {"Vzz_1e21_V_per_m2": 5.83, "asymmetry": 0.78, "Vzz_axis": "at 53° to its shortest bond (to Zr)", "isotope": "59Co", "quadrupole_coupling_size_MHz": 59.3, "highest_NQR_line_MHz": 11.9}, "Co2": {"Vzz_1e21_V_per_m2": 4.89, "asymmetry": 0.36, "Vzz_axis": "at 83° to its shortest bond (to Ge)", "isotope": "59Co", "quadrupole_coupling_size_MHz": 49.7, "highest_NQR_line_MHz": 10.5}, "Co3": {"Vzz_1e21_V_per_m2": 7.44, "asymmetry": 0.4, "Vzz_axis": "at 52° to its shortest bond (to Zr)", "isotope": "59Co", "quadrupole_coupling_size_MHz": 75.6, "highest_NQR_line_MHz": 15.9}, "Ge": {"Vzz_1e21_V_per_m2": 6.09, "asymmetry": 0.58, "isotope": "73Ge", "quadrupole_coupling_size_MHz": 28.8, "highest_NQR_line_MHz": 4.68}}}, "structure": {"cell": {"a": 5.374, "b": 4.069, "c": 6.271, "beta": 91.02}, "sites": [["Zr", "1a", 0, 0, 0], ["Zr", "1a", 0.2442, 0, 0.4642], ["Zr", "1b", 0.5015, 0.5, 0.8335], ["Zr", "1b", 0.7097, 0.5, 0.3219], ["Co", "1a", 0.5205, 0, 0.098], ["Co", "1a", 0.7243, 0, 0.6154], ["Co", "1b", 0.212, 0.5, 0.1992], ["Ge", "1b", 0.0058, 0.5, 0.6956]], "relaxed_in": "r²SCAN", "starting_structure": "a calculated one from the Open Quantum Materials Database"}, "ground_state": {"method": "r²SCAN", "program": "dft", "energy_above_hull_meV_per_atom": 122, "magnetic_order": "ferrimagnetic", "kind_of_order_is_decided_in_this_method": false}, "notes_on_the_results": {"notes": ["By Löwdin's projections, Co1's d orbitals hold 7.87 electrons, and dxy + dx²−y² − (dxz + dyz)/2 − dz² is +0.02, with z along the axis of Vzz; Co2's d orbitals hold 7.85 electrons, and dxy + dx²−y² − (dxz + dyz)/2 − dz² is +0.05, with z along the axis of Vzz; Co3's d orbitals hold 7.86 electrons, and dxy + dx²−y² − (dxz + dyz)/2 − dz² is +0.02, with z along the axis of Vzz. These counts move charge from anions to cations, so they compare only between sites with like neighbours, and to about 0.03 electron. A positive imbalance makes Vzz more positive, but uneven p orbitals, which aren't counted, often outweigh it.", "At Zr1, Zr2, Zr3, Zr4 and Ge, a coarser mesh of k-points may change the gradient by up to a quarter, or by 0.04 × 10²¹ V/m² where it is small.", "Where the asymmetry is near 1, Vzz's sign and axis say little.", "The remaining notes are on the crystal's structure and ground state.", "The magnetic order is undecided, since the lowest states are too close to rank with confidence."]}, "run_times": {"this_property": ["r²SCAN single point with electric field gradients, 2 runs (8 atoms, spin-polarised): 5.0 min (1,320 k-points) and 7.7 min (2,772 k-points) on 16 vCPUs (AMD EPYC).", "r²SCAN single point (8 atoms, 648 k-points, spin-polarised): 2.4 min on 16 vCPUs (AMD EPYC).", "Together these used 4.0 vCPU-hours."]}}